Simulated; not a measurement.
{"formula": "ZrNi2Ge3", "space_group": "I4/mmm", "property": "plasma frequency and Fermi velocity", "method": {"name": "r²SCAN", "program": "The DFT code and BoltzTraP2 26.3.1", "known_error": "In our tests on 28 metals, its plasma frequencies missed the measured ones by 13% in the median and were mostly too high, most of all in the magnets Fe and FeSn, at 1.7 and 2.6 times the measured."}, "notes": ["BoltzTraP2 interpolated the bands from 684 irreducible k-points. The sums over the Fermi surface are at 300 K, without spin–orbit coupling. The plasma frequency is Drude's, unscreened. All electrons are taken to have one mean free path λ, which isn't calculated. Correlations that make electrons heavier are left out."], "structure": {"cell": {"a": 3.917, "c": 23.904}, "sites": [["Zr", "4e", 0, 0, 0.1538], ["Ni", "4d", 0, 0.5, 0.25], ["Ni", "4e", 0, 0, 0.3993], ["Ge", "4e", 0, 0, 0.3044], ["Ge", "8g", 0, 0.5, 0.0519]], "relaxed_in": "r²SCAN", "starting_structure": "a calculated one, made by putting other elements into a structure from the Materials Project or the Crystallography Open Database and relaxing it with the learned potential PET-OMat"}, "values": {"plasma_frequency_eV": 3.73, "rms_fermi_velocity_1e5_m_per_s": 5.14, "resistivity_times_mean_free_path_1e-16_ohm_m2": 19.5, "lowest_plasma_frequency_eV": 2.34, "highest_plasma_frequency_eV": 4.26, "resistivity_times_mean_free_path_along_best_axis_1e-16_ohm_m2": 14.9, "resistivity_times_mean_free_path_along_worst_axis_1e-16_ohm_m2": 50.7}, "ground_state": {"method": "r²SCAN", "program": "dft", "energy_above_hull_meV_per_atom": 36, "magnetic_order": "none"}, "notes_on_the_results": {"notes": ["The plasma frequency is 4.26 eV in the ab plane and 2.34 along c, with a root mean square of 3.73. On their own k-mesh, these sums have 0.31 states per eV and atom at the Fermi level.", "The resistivity times λ is 14.9 × 10⁻¹⁶ Ω m² in the ab plane and 50.7 along c, with a harmonic mean of 19.5."]}, "run_times": {"this_property": ["r²SCAN single point with band energies (12 atoms, 256 k-points, bands at 51 k-points): 27 s on 4 vCPUs (Intel Xeon).", "r²SCAN single point with band energies, 6 runs (12 atoms, 256 k-points): from 11 s (bands at 119 k-points) to 30 s (bands at 684 k-points) on 16 vCPUs (AMD EPYC), summing to 1.9 min.", "BoltzTraP2, band interpolation and Boltzmann transport, 4 runs (12 atoms, 5 bands): from 4 s (51 irreducible k-points) to 7 s (684 irreducible k-points) on 4 vCPUs (AMD EPYC), summing to 19 s.", "Together these used 33 vCPU-minutes."]}}